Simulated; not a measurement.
{"formula": "BaY2CoO5", "space_group": "Pnma", "property": "surface energy and band edges", "of": {"face": "(0 1 1)", "termination": "Co, with O at 0.36 Å beneath it as cut"}, "method": {"name": "r²SCAN+U (U = 2.3 eV on Co) on a slab", "program": "dft"}, "notes": ["In the slab, the orbitals that have a U started from the crystal's own filling. The free atoms were slightly shaken. The outer ions' other fillings weren't searched, and one may lie lower.", "The slab is bare and stoichiometric. A learned potential (PET-OMat) chose its cut and starting positions, from which r²SCAN+U relaxed it.", "The remaining notes are on the crystal's structure and ground state.", "In our tests on oxides, the gap in r²SCAN with a U missed measured ones by 0.5 eV on average, and was about as often too wide as too narrow.", "r²SCAN+U can choose the wrong magnetic order, or give one to a crystal that really has none."], "caution": "Some of these results are doubtful; see the notes after them.", "structure": {"cell": {"a": 12.286, "b": 5.719, "c": 7.079}, "sites": [["Ba", "4c", 0.0991, 0.25, 0.0786], ["Y", "4c", 0.2083, 0.25, 0.6205], ["Y", "4c", 0.4256, 0.25, 0.9005], ["Co", "4c", 0.3473, 0.25, 0.3069], ["O", "4c", 0.3981, 0.25, 0.5752], ["O", "8d", 0.0653, 0.5039, 0.6672], ["O", "8d", 0.2249, 0.0017, 0.3605]], "relaxed_in": "r²SCAN+U (U = 2.3 eV on Co)", "starting_structure": "a measured one from the Crystallography Open Database", "slab": {"atoms": 108, "thickness_A": 13.3, "surface_cell": {"a": 9.1, "b": 12.29, "gamma": 90.0}}}, "values": {"surface_energy_J_per_m2": null, "ionisation_energy_eV": null, "electron_affinity_eV": null}, "ground_state": {"method": "r²SCAN+U", "program": "dft", "energy_above_hull_meV_per_atom": 0, "magnetic_order": "antiferromagnetic"}, "notes_on_the_results": {"notes": ["The slab, or the cell that it's set against, may not have kept the crystal's state of spins and orbitals. So its figures are unreliable, and none is given as a value.", "The cut breaks 10.7 Ba–O (2.86 to 3.05 Å), 7.2 Co–O (2.03 to 2.10 Å) and 7.2 Y–O (2.33 to 2.36 Å) bonds per nm², for the two new faces together."], "on_the_method": {"known_error": "None applies, since it gives no value."}}, "run_times": {"this_property": ["The learned potential PET-OMat, first guess at the structure, which DFT may not use (36 atoms): 9 s on 4 vCPUs (Intel Xeon).", "The learned potential PET-OMat, screening and relaxations of candidate slabs, 4 runs: from 79 s (at most 96 atoms, 1 face) to 6.7 min (at most 200 atoms, 8 faces) on 16 vCPUs (AMD EPYC), summing to 14 min.", "r²SCAN+U relaxation in a fixed cell, 8 runs (spin-polarised): from 1.9 min (36 atoms, 32 k-points, 5 steps) to 18 min (108 atoms, 4 k-points, cell with vacuum, 10 steps) on 16 vCPUs (AMD EPYC), summing to 45 min.", "r²SCAN+U single point, 9 runs (spin-polarised): from 21 s (36 atoms, 24 k-points) to 3.6 min (108 atoms, 6 k-points, cell with vacuum) on 16 vCPUs (AMD EPYC), summing to 12 min.", "r²SCAN+U single point with band energies, 2 runs (spin-polarised): 19 s (36 atoms, 18 k-points, bands at 1 k-point) and 4.0 min (72 atoms, 12 k-points, bands at 29 k-points, cell with vacuum) on 16 vCPUs (AMD EPYC).", "HSE06 single point with band energies (36 atoms, 18 k-points, bands at 3 k-points, spin-polarised): 67 s on 32 vCPUs (AMD EPYC).", "HSE06 single point (36 atoms, 6 k-points, spin-polarised, cell with vacuum): 35 min on 16 vCPUs (AMD EPYC).", "Together these used 30 vCPU-hours.", "These runs were for 4 cuts of its faces together."]}}